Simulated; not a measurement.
{"formula": "Zr8Pd3Ag", "space_group": "P4/mmm", "property": "Bader charges", "method": {"name": "r²SCAN, with Bader's analysis of the density", "program": "our DFT code", "known_error": "In our tests on over 100 crystals, our DFT code's and VASP's mean charges of an element differed by 0.01 e in the median, and by about 0.3 e at most, in perchlorates, where our DFT code's match a calculation with all the electrons."}, "notes": ["A Bader charge is not an oxidation state: in a salt it's usually smaller, and in an alloy it also counts how the atoms share the space.", "Our own script averages the atoms' charges, and gives any maximum of the density on a bond between two like atoms of a non-metal or metalloid to those atoms.", "Electrons between the atoms, as in an electride, count as an atom's unless the density has a maximum there."], "caution": "Some of these results are doubtful; see the notes after them.", "values": {"mean_charges_e": {"Zr": null, "Pd": -1.54, "Ag": -1.18}, "mean_basin_volumes_Å3": {"Zr": 18.1, "Pd": 23.4, "Ag": 24.3}, "electrons_outside_the_atoms_per_formula_unit": null}, "structure": {"cell": {"a": 3.319, "c": 22.165}, "sites": [["Zr", "2g", 0, 0, 0.1683], ["Zr", "2g", 0, 0, 0.322], ["Zr", "2h", 0.5, 0.5, 0.0768], ["Zr", "2h", 0.5, 0.5, 0.4142], ["Pd", "1a", 0, 0, 0], ["Pd", "2h", 0.5, 0.5, 0.2455], ["Ag", "1b", 0, 0, 0.5]], "relaxed_in": "r²SCAN", "starting_structure": "a calculated one from the Materials Project"}, "ground_state": {"method": "r²SCAN", "program": "our DFT code", "energy_above_hull_meV_per_atom": 0, "magnetic_order": "none"}, "notes_on_the_results": {"notes": ["The density has maxima away from the nuclei, whose 1.00 electrons per formula unit belong to no atom.", "Some are so faint that a small change of the density could remove them. Zr has +0.85 e with them and about +0.73 without, so its charge is not settled.", "The basins leave out 2% of the cell, where the density is under 0.001 electrons per bohr³ or belongs to no atom."]}, "run_times": {"this_property": ["Our DFT code, r²SCAN single point with Bader charges (12 atoms, 484 k-points): 64 s on 4 vCPUs (AMD EPYC)."]}}